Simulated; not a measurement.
{"formula": "Ba2BiSe4", "space_group": "Pbam", "property": "plasma frequency and Fermi velocity", "method": {"name": "r²SCAN+rVV10", "program": "The DFT code and BoltzTraP2 26.3.1", "known_error": "In our tests on 28 metals, its plasma frequencies missed the measured ones by 13% in the median and were mostly too high, most of all in the magnets Fe and FeSn, at 1.7 and 2.6 times the measured."}, "notes": ["BoltzTraP2 interpolated the bands from 572 irreducible k-points. The sums over the Fermi surface are at 300 K, without spin–orbit coupling. The plasma frequency is Drude's, unscreened. All electrons are taken to have one mean free path λ, which isn't calculated. Correlations that make electrons heavier are left out."], "structure": {"cell": {"a": 8.201, "b": 12.395, "c": 4.507}, "sites": [["Ba", "4g", 0.0911, 0.3217, 0], ["Bi", "2b", 0, 0, 0.5], ["Se", "4g", 0.2184, 0.0604, 0], ["Se", "4h", 0.1329, 0.7903, 0.5]], "relaxed_in": "r²SCAN+rVV10", "starting_structure": "a calculated one from the Alexandria database"}, "values": {"plasma_frequency_eV": 1.83, "rms_fermi_velocity_1e5_m_per_s": 2.51, "resistivity_times_mean_free_path_1e-16_ohm_m2": 44.2, "lowest_plasma_frequency_eV": 1.31, "highest_plasma_frequency_eV": 2.35, "resistivity_times_mean_free_path_along_best_axis_1e-16_ohm_m2": 29.5, "resistivity_times_mean_free_path_along_worst_axis_1e-16_ohm_m2": 61.4}, "ground_state": {"method": "r²SCAN+rVV10", "program": "dft", "energy_above_hull_meV_per_atom": 116, "magnetic_order": "none"}, "notes_on_the_results": {"notes": ["The plasma frequency is 2.35 eV along b, 1.68 along a and 1.31 along c, with a root mean square of 1.83. On their own k-mesh, these sums have 0.67 states per eV and atom at the Fermi level.", "The resistivity times λ is 29.5 × 10⁻¹⁶ Ω m² along b, 56.3 along a and 61.4 along c, with a harmonic mean of 44.2."]}, "run_times": {"this_property": ["r²SCAN+rVV10 single point with band energies, 7 runs (14 atoms, 120 k-points): from 24 s (bands at 320 k-points) to 80 s (bands at 572 k-points) on 16 vCPUs, summing to 5.3 min.", "BoltzTraP2, band interpolation and Boltzmann transport, 4 runs (14 atoms, 6 bands): from 2 s (40 irreducible k-points) to 3 s (572 irreducible k-points) on 4 vCPUs (Intel Xeon), summing to 9 s.", "Together these used 85 vCPU-minutes."]}}